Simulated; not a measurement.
{"formula": "Hf3FeN", "space_group": "Cmcm", "property": "altermagnetism and spin splitting", "method": {"name": "r²SCAN", "program": "dft", "known_error": "Its classing of a given order agreed with a second analysis for all 137 antiferromagnets in our tests, so it is as sure as the calculated order and structure."}, "notes": ["The values leave out spin–orbit coupling.", "The remaining notes are on the crystal's structure and ground state.", "r²SCAN can give a metal moments that are too large, or that the real one lacks, and can choose the wrong order."], "values": {"is_altermagnet": false, "largest_spin_moment_within_a_sphere_μB": 1.65}, "structure": {"cell": {"a": 3.265, "b": 11.15, "c": 8.572}, "sites": [["Hf", "4c", 0, 0.0616, 0.25], ["Hf", "8f", 0, 0.3657, 0.0616], ["Fe", "4c", 0, 0.7428, 0.25], ["N", "4a", 0, 0, 0]], "relaxed_in": "r²SCAN", "starting_structure": "a calculated one, made by putting other elements into a structure from the Materials Project or the Crystallography Open Database and relaxing it with the learned potential PET-OMat"}, "ground_state": {"method": "r²SCAN", "program": "dft", "energy_above_hull_meV_per_atom": 32, "magnetic_order": "antiferromagnetic"}, "notes_on_the_results": {"notes": ["In the calculated order, spins are parallel out to 3.27 Å, and opposed in all of the Fe–Fe pairs at 4.59 Å and in none at 5.81 Å. The real crystal's pattern can be another.", "It isn't an altermagnet, since an inversion takes one spin's atoms to the other's, which makes the two spins' bands the same at every k-point. None of the orders that were searched is one."]}}